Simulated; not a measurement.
{"film": "amorphous HfAl₂O₅", "guest": "W", "charge": "+4", "method": "Plane-wave PAW DFT in our DFT code, at Γ, in fixed periodic cells with one added atom of the guest. Many starts were proposed by a learned potential, and r²SCAN found every structure here, with a cutoff of 330 eV, coarse grids and a held total spin. Energies are single points at those structures, with a free spin and the program's search for lower electronic states, in r²SCAN, r²SCAN+rVV10 and PBEsol at 570 eV, and in HSE06 and DD-PBE0 at 510 eV. (The cutoffs are smooth, and the program's warnings quote their upper ends, 10% higher.) Another method may prefer another site, spin or path than r²SCAN's. DD-PBE0 is PBE0 with 1/ε∞ of exact exchange, here 0.3. A full shell with a wide gap was tested for a magnetic state only in r²SCAN. There is no spin–orbit coupling, and no thermal or zero-point term. A cell's highest filled and lowest empty Kohn–Sham levels are given where they lie at the guest, shifted for its images, which can put them outside the gap.", "cells": "The film is modelled by 6 periodic cells, with no surface, which were chosen from 8 for a low energy and a wide gap. First the learned potential PET-MAD-S 1.6 quenched them from the melt at a median rate of about 70 K/ps, with springs to keep hot anions from pairing. r²SCAN, in an earlier build of our DFT code, then aged each by keeping whichever of over 100 local disturbances lowered it, and r²SCAN+rVV10 relaxed it to zero stress. This record uses 2 of them.", "check_against_measurements": "This film and charge haven't been checked. In the method's main check, which it missed, singly charged ions' barriers in SiO₂ and As₂Se₃ were about a quarter too low. Six looser comparisons were from 56% too low to 31% too high, and four disputed or doubtful measurements were missed by factors of 2 to 9.", "known_errors": "Cells' barriers scatter by a median 21% of their mean. A missed chain leaves a barrier too high, and a missed site too low. Searched twice as hard from another seed, 11 barriers under 2.8 eV moved by a mean of 7% (37% at worst). Higher ones are usually too high: 11 moved by a mean of 12% (39% at worst), mostly downwards. The RPA, at r²SCAN's structures, differed from 113 full shells' barriers by a mean of 4%, and VASP's r²SCAN from 14 barriers by 1%. In cells four times as large, 9 barriers at charge +1 moved by a mean of 1.4%, and 3 other saddles weren't found again. Real films have rarer and deeper traps, and other defects, than a few small cells do.", "film_alone": {"atoms_in_a_cell": {"Al": 28, "Hf": 14, "O": 70}, "density_g_per_cm3": 5.83, "r²SCAN_permittivity_at_Γ_as_a_median_of_three_cells": {"static": 13.56, "optical": 3.38}, "gap_at_Γ_eV": {"r²SCAN": 4.77, "r²SCAN+rVV10": 4.72, "PBEsol": 4.12, "HSE06": 5.89, "DD-PBE0": 7.15}}, "definitions": "A cell's barrier is the highest top on the lowest chain of hops found that takes the guest from its lowest site to a site at least 10 Å away, and counts from the lowest site. The search, in r²SCAN, pulled the guest from the low sites in many directions, ran elastic bands between some of them, converged the saddles that mattered, and relaxed to both sides of each. The other methods were run only at the first site and r²SCAN's one or two highest tops, so they can miss their own highest. It's that atom's own barrier, with no field and no other defect. The charge is the whole cell's, and the barrier has no correction for its images. The film's strain energy is that of its atoms as they stand, with the guest taken away, over the untouched film. Its lasting change compares the last site with the first, each emptied and relaxed. Two of the film's atoms count as bonded up to 0.33 Å over their covalent radii's sum, unless both are Si, Ge, B or P and they share two or more N, O or C neighbours. A bond is listed as broken or made only if their distance also changes by over 0.5 Å, and a metal's contacts with metals, Si or Ge aren't listed.", "this_charge's_mean_energy_over_the_stablest_at_mid-gap_eV": {"r²SCAN": 0.0, "HSE06": 0.0}, "methods_spread_percent_of_r²SCAN's": 8, "methods_agree_on_the_cells'_order": true, "rates": {"about": "log₁₀ of the rate a second of such a move, from each method's mean barrier, with an assumed prefactor of 10¹³ a second, no field, and the film and the charge unchanged. An error of 0.2 eV is 1.5 powers of ten at 400 °C.", "100 °C": {"r²SCAN": -77.2, "r²SCAN+rVV10": -77.4, "PBEsol": -70.3, "HSE06": -76.3, "DD-PBE0": -76.4, "r²SCAN's_slowest_and_fastest_cells": [-84.6, -69.8]}, "400 °C": {"r²SCAN": -37.0, "r²SCAN+rVV10": -37.1, "PBEsol": -33.2, "HSE06": -36.5, "DD-PBE0": -36.6, "r²SCAN's_slowest_and_fastest_cells": [-41.1, -32.9]}}, "by_cell": {"cell 1": {"search": "152 pulls and 15 bands met 163 sites and 6 converged saddles, in 9,835 force calls, of which the last 5,675 gained little or nothing.", "r²SCAN": {"lowest_site": {"film's_bonds_changed": {"broken": {"Al–O": 5, "Hf–O": 2}, "made": {"Al–O": 4, "Hf–O": 2}}, "neighbours_Å": "O 1.80, O 1.95, O 1.97, O 1.97, O 2.10", "guest's_Bader_charge_e": 2.38, "cell's_moment_μB": 0, "highest_filled_level": {"over_the_film's_valence_edge_eV": 1.01, "share_on_the_guest": 0.49}, "lowest_empty_level": {"over_the_film's_valence_edge_eV": 3.21, "share_on_the_guest": 0.45}, "film's_strain_energy_eV": 10.9, "atoms_within_3.6_Å_of_the_guest_xyz": "O 1.17 1.23 0.61; O -0.86 -1.58 0.76; O -1.84 0.57 0.38; O -0.50 0.01 -1.90; O 1.15 -1.55 -0.83; Hf -1.51 1.91 -1.20; Al 0.88 -0.95 -2.61; Al -0.15 -2.98 -0.23; Al -2.77 -0.85 1.00; O -0.50 1.57 2.58; Al 2.62 -1.85 0.33; O 0.34 2.90 -1.51; Al 1.63 2.91 -0.32; O 2.09 -1.77 2.02; O 3.41 -0.29 0.06"}, "highest_top": {"distance_from_the_lowest_site_Å": 4.5, "film's_bonds_changed_since_then": {"broken": {"Al–O": 8, "Hf–O": 1}, "made": {"Al–O": 3, "Hf–O": 2}}, "neighbours_Å": "O 1.82, O 1.94, O 2.05, O 2.15, O 2.15, O 2.19, O 2.35, Al 2.47", "guest's_Bader_charge_e": 2.2, "cell's_moment_μB": 0, "highest_filled_level": {"over_the_film's_valence_edge_eV": 1.2, "share_on_the_guest": 0.49}, "lowest_empty_level": {"over_the_film's_valence_edge_eV": 2.89, "share_on_the_guest": 0.56}, "film's_strain_energy_eV": 17.0, "atoms_within_3.6_Å_of_the_guest_xyz": "O 0.79 -1.33 -0.96; O 0.34 1.88 0.31; O 0.04 -0.86 1.86; O -2.06 0.01 0.62; O -0.20 0.99 -1.90; O 2.06 0.44 -0.58; O -1.16 -2.04 -0.17; Al -2.05 -0.81 -1.11; Al 1.87 -0.42 2.20; Hf 1.55 2.05 -1.48; Al 0.20 -2.74 1.12; O 2.02 -2.07 1.19; Al 2.19 -2.39 -0.76; Al -1.68 1.71 -2.49; O -2.93 0.65 -1.72; Hf -2.03 -0.79 2.70; Hf -0.84 3.47 0.38"}, "hops": [{"top_eV": 1.08, "neighbours_at_the_top_Å": "O 1.83, O 1.90, O 2.00, O 2.12, O 2.14, O 2.70", "next_site_eV": 0.18, "neighbours_there_Å": "O 1.80, O 2.05, O 2.09, O 2.12, O 2.18, O 2.27, O 2.61, Al 2.62", "guest_moves_Å": 1.7, "film's_largest_move_Å": 0.8, "lesser_sites_passed": 1}, {"top_is": "the highest point of a pull or a band, as no saddle converged", "neighbours_at_the_top_Å": "O 1.82, O 1.94, O 2.05, O 2.15, O 2.15, O 2.19, O 2.35, Al 2.47", "next_site_eV": 1.51, "neighbours_there_Å": "O 1.84, O 1.97, O 2.00, O 2.11, O 2.13, O 2.22", "guest_moves_Å": 2.8, "film's_largest_move_Å": 3.2, "lesser_sites_passed": 2}, {"top_eV": 3.82, "neighbours_at_the_top_Å": "O 1.83, O 1.88, O 1.91, O 1.92, O 2.67, Al 3.15", "next_site_eV": 2.29, "neighbours_there_Å": "O 1.88, O 1.92, O 2.02, O 2.04, O 2.13, O 2.19", "guest_moves_Å": 2.2, "film's_largest_move_Å": 0.6}, {"top_eV": 6.49, "top_is": "the highest point of a pull or a band, as no saddle converged", "neighbours_at_the_top_Å": "O 1.79, O 1.95, O 2.00, O 2.08, O 2.23, O 2.57", "next_site_eV": 5.15, "neighbours_there_Å": "O 1.82, O 1.89, O 1.95, O 2.06, O 2.13", "guest_moves_Å": 1.4, "film's_largest_move_Å": 1.3}, {"top_eV": 6.58, "neighbours_at_the_top_Å": "O 1.88, O 1.92, O 1.95, O 1.97, O 1.98, Hf 2.74", "next_site_eV": 5.17, "neighbours_there_Å": "O 1.86, O 1.91, O 2.03, O 2.07, O 2.10, O 2.13, Hf 2.86", "guest_moves_Å": 2.1, "film's_largest_move_Å": 1.8, "lesser_sites_passed": 3}, {"top_eV": 6.57, "top_is": "the highest point of a pull or a band, as no saddle converged", "neighbours_at_the_top_Å": "O 1.84, O 1.91, O 1.94, O 1.97, O 2.45", "next_site_eV": 5.53, "neighbours_there_Å": "O 1.86, O 1.92, O 1.94, O 2.06, O 2.06, Al 2.60", "guest_moves_Å": 1.2, "film's_largest_move_Å": 0.7}], "film's_bonds_changed_at_the_end": {"broken": {"Al–O": 14, "Hf–O": 10}, "made": {"Al–O": 12, "Hf–O": 10}}, "lasting_change_in_the_film_eV": 2.85}}, "cell 2": {"search": "7 paths that a learned potential proposed, 188 pulls and 13 bands met 175 sites and 31 converged saddles, in 13,464 force calls, of which the last 6,012 gained little or nothing.", "r²SCAN": {"first_site": {"film's_bonds_changed": {"broken": {"Al–O": 7, "Hf–O": 4}, "made": {"Al–O": 6, "Hf–O": 3}}, "neighbours_Å": "O 1.83, O 1.88, O 1.95, O 2.03, O 2.15", "guest's_Bader_charge_e": 2.33, "cell's_moment_μB": 0, "highest_filled_level": {"over_the_film's_valence_edge_eV": 0.96, "share_on_the_guest": 0.52}, "lowest_empty_level": {"over_the_film's_valence_edge_eV": 2.42, "share_on_the_guest": 0.56}, "film's_strain_energy_eV": 10.35, "atoms_within_3.6_Å_of_the_guest_xyz": "O 0.89 0.73 1.42; O -1.46 -1.16 -0.28; O 0.27 1.50 -1.21; O 1.16 -1.66 0.09; O -1.40 1.58 0.42; Hf 2.17 -0.97 -1.65; Al -2.82 -0.72 0.78; Al -0.69 3.00 -0.56; O -2.07 -0.29 2.36; O 0.31 -2.26 -2.20; Hf -1.06 1.60 2.60; Al 2.60 1.31 1.44; Al -1.50 -2.15 -2.34; Al 0.67 -3.44 -0.64; O 1.58 0.23 -3.20"}, "highest_top": {"distance_from_the_lowest_site_Å": 6.3, "film's_bonds_changed_since_then": {"broken": {"Al–O": 6, "Hf–O": 8}, "made": {"Al–O": 7, "Hf–O": 5}}, "neighbours_Å": "O 1.83, O 1.85, O 2.00, O 2.08, O 2.30, O 2.37, O 2.65, Hf 2.67", "guest's_Bader_charge_e": 2.28, "cell's_moment_μB": 0.0, "guest's_Hirshfeld_moment_μB": 0.03, "highest_filled_level": {"over_the_film's_valence_edge_eV": 0.14, "share_on_the_guest": 0.43}, "lowest_empty_level": {"over_the_film's_valence_edge_eV": 1.48, "share_on_the_guest": 0.54}, "film's_strain_energy_eV": 15.05, "atoms_within_3.6_Å_of_the_guest_xyz": "O 0.03 -1.66 -0.77; O -0.87 0.42 -1.57; O -0.91 0.07 1.78; O 1.22 1.14 1.24; O 1.59 -1.18 1.17; O -1.06 2.07 0.43; O -2.54 -0.72 0.18; Hf 2.42 0.79 -0.80; Al -1.29 -1.29 -2.11; Al -2.57 1.03 0.61; Al -1.89 -1.53 1.69; Al -0.12 1.73 2.48; Al 1.75 -0.15 2.69; O -1.39 -3.13 0.87"}, "hops": [{"top_eV": 2.62, "neighbours_at_the_top_Å": "O 1.81, O 1.82, O 1.85, O 2.37", "next_site_eV": 1.43, "neighbours_there_Å": "O 1.84, O 1.85, O 1.88, O 1.95", "guest_moves_Å": 1.4, "film's_largest_move_Å": 0.9}, {"top_eV": 2.34, "neighbours_at_the_top_Å": "O 1.80, O 1.82, O 1.89, O 2.22, O 2.65", "next_site_eV": 1.61, "neighbours_there_Å": "O 1.86, O 1.91, O 1.99, O 2.03, O 2.11", "guest_moves_Å": 1.0, "film's_largest_move_Å": 1.0, "lesser_sites_passed": 1}, {"top_eV": 2.58, "neighbours_at_the_top_Å": "O 1.83, O 1.88, O 2.02, O 2.10, O 2.70, O 2.76", "next_site_eV": 1.31, "neighbours_there_Å": "O 1.82, O 1.89, O 2.06, O 2.08, O 2.09", "guest_moves_Å": 1.1, "film's_largest_move_Å": 1.1}, {"top_eV": 1.14, "neighbours_at_the_top_Å": "O 1.89, O 1.97, O 2.03, O 2.08, O 2.13, O 2.17", "next_site_eV": 1.25, "neighbours_there_Å": "O 1.83, O 2.02, O 2.03, O 2.09, O 2.09, O 2.18, Hf 2.69", "guest_moves_Å": 0.9, "film's_largest_move_Å": 1.1, "lesser_sites_passed": 3}, {"top_eV": 6.13, "neighbours_at_the_top_Å": "O 1.83, O 1.85, O 2.00, O 2.08, O 2.30, O 2.37, O 2.65, Hf 2.67", "next_site_eV": 4.39, "neighbours_there_Å": "O 1.83, O 1.86, O 1.95, O 1.96, O 2.10, Hf 2.62", "guest_moves_Å": 5.2, "film's_largest_move_Å": 1.1, "lesser_sites_passed": 10}, {"top_eV": 5.23, "neighbours_at_the_top_Å": "O 1.78, O 1.94, O 1.94, O 2.02, O 2.40, O 2.85", "next_site_eV": 5.01, "neighbours_there_Å": "O 1.77, O 2.03, O 2.06, O 2.08, O 2.15, O 2.21", "guest_moves_Å": 1.6, "film's_largest_move_Å": 1.3, "lesser_sites_passed": 3}], "film's_bonds_changed_at_the_end": {"broken": {"Al–O": 10, "Hf–O": 7}, "made": {"Al–O": 7, "Hf–O": 5}}, "lasting_change_in_the_film_eV": 0.71}}}, "doubts": ["Some of these results are doubtful; see the notes after them."], "notes_on_the_results": {"doubts": ["The highest top in cell 1 is the highest point of a pull or a band, as no saddle converged, so it's rough, and more often too high than too low.", "In cell 1 the guest leaves the film damaged, so a lower way probably exists, which may be a collective one."]}, "run_times": ["further relaxations at one charge, in r²SCAN at the searches' cutoff, in our DFT code, 2 runs (113 atoms): 106 to 156 s each on one H100.", "a stretch of the search for hops, in r²SCAN at the searches' cutoff, in our DFT code, 4 runs (113 atoms): 510 to 891 s each on one H100.", "searches for saddles and their ends with a learned potential, and not DFT, 4 runs (113 atoms): 871 to 1,002 s each on one shared H100.", "bands that could complete a lower chain, in r²SCAN at the searches' cutoff, in our DFT code, 2 runs (113 atoms): 80 to 104 s each on one H100.", "single points in r²SCAN, with the search for lower states, in our DFT code, 8 runs (112 to 113 atoms): 197 to 2,034 s each on 8 vCPUs (AMD EPYC 9755, Intel Xeon 6975P-C).", "single points in r²SCAN, then r²SCAN+rVV10, then PBEsol, with the search for lower states, in our DFT code, 4 runs (113 atoms): 341 to 921 s each on 8 vCPUs (AMD EPYC 9755).", "single points in HSE06, then DD-PBE0, with the search for lower states, in our DFT code, 4 runs (113 atoms): 50 to 84 s each on one H100.", "relaxations of the film with the guest taken out, in r²SCAN at the searches' cutoff, in our DFT code, 2 runs (112 atoms): 387 to 567 s each on 4 vCPUs (AMD EPYC 9755).", "saddles from proposed paths, in r²SCAN at the searches' cutoff, in our DFT code (113 atoms): 217 s on one H100."]}